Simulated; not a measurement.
{"formula": "WSCl4", "space_group": "P-1", "property": "spin–orbit splittings at the band edges", "method": {"name": "r²SCAN with spin–orbit coupling", "program": "dft", "known_error": "In our tests on 11 semiconductors with no atom heavier than tellurium, r²SCAN's split-off energies were typically 5% under the measured ones (in Carrier and Wei, arXiv:cond-mat/0403409), while its gaps are usually too narrow, and its spin splittings have had only one test against measurement (Sakano et al., arXiv:1205.3005)."}, "notes": ["The bands, and so the gap, were made self-consistent with spin–orbit coupling, with no atom moved.", "The crystal has an inversion, which with time reversal keeps every level twofold, so no band's spins are split.", "Coordinates of k are in the reciprocal axes of the conventional cell.", "The remaining notes are on the crystal's structure and ground state.", "In our tests on five chlorides and bromides, the gap in r²SCAN with a U was up to 1.5 eV too narrow."], "values": {"r²SCAN_gap_without_the_coupling_eV": 2.01, "r²SCAN_gap_with_the_coupling_eV": 1.98, "valence_top_at": "near k = (0.5, 0.33, 0.17)", "conduction_bottom_at": "zone-boundary point k = (0.5, 0, 0)", "valence_spin_splitting_meV": 0, "valence_spin_splitting_coefficient_α_eV_Å": 0, "conduction_spin_splitting_meV": 0, "conduction_spin_splitting_coefficient_α_eV_Å": 0}, "structure": {"cell": {"a": 6.046, "b": 6.883, "c": 8.181, "alpha": 75.89, "beta": 68.71, "gamma": 86.11}, "sites": [["W", "2i", 0.1393, 0.2599, 0.2819], ["S", "2i", 0.3118, 0.5376, 0.203], ["Cl", "2i", 0.0792, 0.2338, 0.0277], ["Cl", "2i", 0.1208, 0.1565, 0.5819], ["Cl", "2i", 0.2511, 0.655, 0.6042], ["Cl", "2i", 0.4514, 0.0488, 0.2136]], "relaxed_in": "r²SCAN+U+rVV10 (U = 3 eV on W)", "starting_structure": "a calculated one from the Materials Project"}, "ground_state": {"method": "r²SCAN+U+rVV10", "program": "dft", "energy_above_hull_meV_per_atom": 42, "magnetic_order": "none"}, "notes_on_the_results": {"notes": ["Without the coupling, neither edge is a threefold level that lies clear of the other bands, so no split-off energy is given."]}, "run_times": {"this_property": ["r²SCAN single point (12 atoms, 36 k-points): 11 s on 4 vCPUs (Intel Xeon).", "r²SCAN single point (12 atoms, 144 k-points): 11 s on 16 vCPUs (Intel Xeon).", "r²SCAN single point with band energies (12 atoms, 36 k-points, bands at 141 k-points): 16 s on 16 vCPUs (Intel Xeon).", "r²SCAN single point with band energies (12 atoms, 36 k-points, bands at 23 k-points): 22 s on 4 vCPUs (Intel Xeon).", "r²SCAN+SOC single point with band energies (12 atoms, 36 k-points, with a search for the band edges over many further k-points): 16 s on 16 vCPUs (Intel Xeon).", "Together these used 14 vCPU-minutes."]}}